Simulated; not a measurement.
{"formula": "C16H16N4O3", "space_group": "P-1", "property": "refractive index and optical absorption", "method": {"name": "r²SCAN+rVV10 by independent particles, moved to HSE06's gap, without excitons, local fields, phonons or spin–orbit coupling", "program": "dft", "known_error": "In our tests on three crystals of molecules or rare-gas atoms the refractive index was 6 to 9% too high, partly because their relaxed cells are denser than the measured ones."}, "notes": ["Local fields, which are strong in a molecule or a molecular ion, would lower the index most along its bonds, and can halve the birefringence, though they hardly changed a carbonate's.", "The onsets rest on HSE06's gap, which is too narrow in such crystals, and leave out excitons, which lower a real edge and so take back much of that error, or reverse it. In our two tests, that gap lay 0.3 and 0.4 eV above the measured edge of absorption.", "Coordinates of k are in the reciprocal axes of the conventional cell.", "The remaining notes are on the crystal's structure and ground state.", "In a crystal of molecules, the gap in r²SCAN+rVV10 was typically 35 to 45% narrower than by G₀W₀ in our tests."], "values": {"refractive_index_at_long_wavelengths": 1.93, "electronic_permittivity": 3.72, "refractive_index_at_589_nm": 2.2, "refractive_index_at_589_nm_by_polarisation": {"at 19° from a": 1.52, "at 39° from b": 1.95, "at 22° from c": 2.89}, "birefringence_at_long_wavelengths": 0.839, "birefringence_at_589_nm": 1.377, "abbe_number": null, "onset_of_direct_absorption_at_1_per_μm_eV": 2.67, "onset_above_band_gap_eV": 0.01, "onset_of_direct_absorption_at_10_per_μm_eV": 2.73, "direct_absorption_at_589_nm_per_μm": 0, "efficiency_of_an_ideal_solar_cell_0.5_μm_thick_by_direct_absorption_percent": 8.3}, "structure": {"cell": {"a": 6.928, "b": 8.43, "c": 13.477, "alpha": 104.92, "beta": 96.45, "gamma": 102.82}, "sites": [["C", "2i", 0.011, 0.3372, 0.3409], ["C", "2i", 0.0074, 0.2133, 0.1588], ["C", "2i", 0.0614, 0.3562, 0.2482], ["C", "2i", 0.0916, 0.9462, 0.8354], ["C", "2i", 0.0913, 0.8221, 0.6508], ["C", "2i", 0.1404, 0.9667, 0.7417], ["C", "2i", 0.2199, 0.8382, 0.3616], ["C", "2i", 0.2467, 0.4922, 0.9634], ["C", "2i", 0.2597, 0.9795, 0.4496], ["C", "2i", 0.2718, 0.8581, 0.2685], ["C", "2i", 0.3518, 0.1413, 0.4412], ["C", "2i", 0.3626, 0.0189, 0.2609], ["C", "2i", 0.3913, 0.287, 0.529], ["C", "2i", 0.3866, 0.5691, 0.8202], ["C", "2i", 0.4031, 0.1607, 0.3468], ["C", "2i", 0.4583, 0.7758, 0.9972], ["H", "2i", 0.0504, 0.4444, 0.4111], ["H", "2i", 0.1225, 0.0547, 0.904], ["H", "2i", 0.1139, 0.3459, 0.0687], ["H", "2i", 0.1424, 0.4783, 0.2425], ["H", "2i", 0.1486, 0.7149, 0.3688], ["H", "2i", 0.1783, 0.3693, 0.904], ["H", "2i", 0.2512, 0.1058, 0.6628], ["H", "2i", 0.2422, 0.7481, 0.2005], ["H", "2i", 0.2965, 0.4418, 0.7769], ["H", "2i", 0.3402, 0.6599, 0.7843], ["H", "2i", 0.3623, 0.862, 0.994], ["H", "2i", 0.402, 0.0331, 0.1874], ["H", "2i", 0.4018, 0.1778, 0.0285], ["H", "2i", 0.4723, 0.2871, 0.3432], ["H", "2i", 0.4909, 0.7704, 0.0771], ["H", "2i", 0.4555, 0.4248, 0.1835], ["O", "2i", 0.0492, 0.2242, 0.0662], ["O", "2i", 0.2315, 0.1212, 0.7378], ["O", "2i", 0.221, 0.5175, 0.0557], ["N", "2i", 0.1311, 0.827, 0.5544], ["N", "2i", 0.2167, 0.9738, 0.5474], ["N", "2i", 0.3583, 0.6072, 0.9281], ["N", "2i", 0.425, 0.4084, 0.599]], "relaxed_in": "r²SCAN+rVV10", "starting_structure": "a measured one from the Crystallography Open Database"}, "ground_state": {"method": "r²SCAN+rVV10", "program": "dft", "energy_above_hull_meV_per_atom": 246, "magnetic_order": "none"}, "notes_on_the_results": {"notes": ["Every transition is moved up by 0.62 eV, which makes the least direct gap 2.66 eV, as in HSE06. That is also its band gap.", "The transition across r²SCAN+rVV10's least direct gap, at the zone-boundary point k = (0.5, −0.5, 0.5), is forbidden or nearly so: its Kane energy 2|p|²/m is under 0.01 eV. The first transition at that point whose mean Kane energy is 1 eV or more lies 0.11 eV higher. But absorption is strong just above that gap, so the transition across the least direct gap doesn't describe the edge.", "Some polarisation reaches 1 per μm at 2.66 eV, and each has done so by 3.43 eV. But they don't all reach it at once until 3.90 eV.", "Up to 10 eV, the mean ε₂, smoothed by 0.1 eV, has 8 peaks, of which the lowest in energy and the most prominent are 9.6 at 2.8 eV, 1.4 at 4.0 eV, 2.9 at 6.1 eV and 2.2 at 8.9 eV.", "The mean index rises by 0.5926 from 656 to 486 nm, for an Abbe number of 2.0, which doesn't count, since the crystal absorbs at or near those wavelengths.", "Sunlight (AM1.5G) offers 4.4 mA/cm² above the band gap of 2.66 eV, of which a film 500 nm thick on a mirror, with no reflection at its front, absorbs 3.8. With only the radiative loss of a perfect absorber with that gap, a film's efficiency would be 8.3%."]}, "run_times": {"this_property": ["HSE06 single point with band energies (78 atoms, 12 k-points, bands at 6 k-points): 69 s on 32 vCPUs (Intel Xeon).", "r²SCAN+rVV10 single point with independent-particle optics (78 atoms, 24 k-points, 12-point k-mesh for the optics, 299 bands, k·p interpolation between the k-points): 71 s on 16 vCPUs (Intel Xeon).", "r²SCAN+rVV10 single point with independent-particle optics (78 atoms, 24 k-points, 1 k-point for the optics, 100 empty bands): 51 s on 16 vCPUs (Intel Xeon).", "Together these used 69 vCPU-minutes."]}}